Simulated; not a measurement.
{"material": "amorphous Al₇₈B₁₃Si₉ oxynitride with 10% N", "family": "silicate glasses and oxynitrides", "design": {"base": "Al", "second": "B", "second_percent": 13, "third": "Si", "third_percent": 9, "fourth": null, "fourth_percent": 0, "nitrogen": 10}, "nominal_atomic_percent": {"Al": 31.56, "B": 5.26, "N": 5.95, "O": 53.58, "Si": 3.64}, "method": "The learned potential PET-MAD-S 1.6 cooled 6 melts of about 100 atoms (starting temperature 3100 to 3600 K) at 85 to 98 K/ps, with its pressure corrected to DFT's, to 45% of their starting temperature, and then to 300 K in a few ps. r²SCAN+rVV10 then relaxed each glass's atoms and volume at 0 K. Springs kept the hot anions from pairing. So fast a quench leaves more disorder than a real glass has, and the composition may really crystallise or unmix. VASP then calculated the cells in r²SCAN+rVV10 at one k-point, without spin. A cell counts as relaxed if no force is over 0.15 eV/Å. A learned potential proposes how the ions follow a strain or a field, and directions in which it slides are pinned. That can leave one cell's modulus a fifth too high. The moduli are Voigt's averages, an upper bound. Neighbours are counted within 1.32 times the cation's usual distance to its three nearest anions, and their means are over the cations. The mean bond length averages each kind of bond's median. The formation energy is from the elements' crystals and molecules, whose runs had their own cutoff and k-meshes, with no correction. The electrons' responses are plain r²SCAN's. The spectrum is of independent electrons on a finer mesh, with the empty bands raised by HSE06's shift. Tauc's line is fitted where α is 30,000 to 200,000 per cm, and no gap is given where it ends well below the cells' lowest transitions. The index is at 633 nm, from ε∞ in a finite field, with that spectrum's dispersion.", "check_against_measurements": {"summary": "Against measurements on dense films and bulk glasses of oxides and oxynitrides, this method's mean error, and its root-mean-square error in a change, were: density 1% low and 5% (45 cases); Young's modulus 18% low and 21% (29 cases); index 1% high and 3% (34 cases); dielectric constant κ 3% low and 37% (76 cases); Tauc gap 13% low and 23% (31 cases, and 1 with no value). Over amorphous materials of all sorts, they were 1% high and 2% for 50 bond lengths, and 1% high and 13% for 53 coordination numbers. No formation energy or thermal conductivity was compared.", "properties": {"density": {"bar": "met", "least_change_taken_as_resolved": "12%"}, "Young's modulus": {"bar": "missed, with an error in a change of 21% (23% among films), against a bar of 11% and 64% for predicting no change", "least_change_taken_as_resolved": "26%"}, "refractive index": {"bar": "missed, with an error in a change of 4.1% among films, against a bar of 3.5% and 19% for predicting no change", "least_change_taken_as_resolved": "7%"}, "dielectric constant κ": {"bar": "missed, with an error in a change of 37% (45% among films), against a bar of 15% and 90% for predicting no change", "least_change_taken_as_resolved": "57%"}, "Tauc gap": {"bar": "missed, with an error in a change of 23%, against a bar of 9% and 39% for predicting no change", "least_change_taken_as_resolved": "26%"}, "mean bond length": {"bar": "missed, with an error in a change of 2.7% among films, against a bar of 2% and 22% for predicting no change", "least_change_taken_as_resolved": "4%"}, "mean coordination number": {"bar": "missed, with an error in a change of 13% (15% among films), against a bar of 10% and 69% for predicting no change", "least_change_taken_as_resolved": "17%"}}}, "density_g_per_cm3": {"mean": 2.993, "standard_error": 0.046, "cells": 6}, "youngs_modulus_gpa": {"mean": 147.0, "standard_error": 6.612, "cells": 6}, "refractive_index": {"mean": 1.686, "standard_error": 0.011, "cells": 4}, "static_dielectric_constant": {"mean": 8.036, "standard_error": 0.451, "cells": 4}, "tauc_gap_ev": {"mean": 5.705, "standard_error": 0.107, "cells": 4}, "mean_coordination": {"mean": 4.388, "standard_error": 0.036, "cells": 6}, "mean_bond_length_angstrom": {"mean": 1.774, "standard_error": 0.004, "cells": 6}, "formation_energy_ev_per_atom": {"mean": -2.887, "standard_error": 0.008, "cells": 6}, "reuss_lower_bound_on_youngs_modulus_gpa": 135.213, "neighbours": {"Al": {"N": {"number": 0.556, "median_distance_angstrom": 1.891}, "O": {"number": 4.09, "median_distance_angstrom": 1.818}}, "B": {"N": {"number": 0.548, "median_distance_angstrom": 1.441}, "O": {"number": 2.548, "median_distance_angstrom": 1.398}}, "N": {"Al": {"number": 2.917, "median_distance_angstrom": 1.891}, "B": {"number": 0.472, "median_distance_angstrom": 1.441}, "Si": {"number": 0.333, "median_distance_angstrom": 1.71}}, "O": {"Al": {"number": 2.416, "median_distance_angstrom": 1.818}, "B": {"number": 0.247, "median_distance_angstrom": 1.398}, "Si": {"number": 0.238, "median_distance_angstrom": 1.635}}, "Si": {"N": {"number": 0.545, "median_distance_angstrom": 1.71}, "O": {"number": 3.455, "median_distance_angstrom": 1.635}}}, "spectrum": {"note": "Near and below the gap it includes the defect states that so fast a quench leaves.", "photon_energy_ev": [4.7, 5.2, 5.7, 6.2, 6.7, 7.2, 7.7, 8.2, 8.7], "epsilon_2": [0.0, 0.009, 0.028, 0.089, 0.223, 0.416, 0.788, 0.993, 1.281]}, "notes_on_the_results": {"remarks": ["HSE06's highest filled and lowest empty levels at Γ, which may be a defect's, lie 5.07, 5.41, 5.12, 5.00 eV apart in the cells. It puts the six levels on each side of the gap 1.04 eV further apart, on average, than r²SCAN does.", "Tauc's line is fitted to the cells' mean r²SCAN spectrum of independent electrons, raised by that much, where α is 30,000 to 200,000 cm⁻¹. α first reaches 10,000 cm⁻¹ at 5.95 eV and 100,000 cm⁻¹ at 7.45 eV.", "The cells' own indices are 1.656, 1.697, 1.708, 1.684, and those cells' mean density is 2.986 g/cm³."]}, "run_times": ["melt and quench on the learned potential PET-MAD-S 1.6 (with VASP's single points, to correct its pressure), 6 runs (99 to 101 atoms): 4,164 to 7,810 s each on 4 vCPUs (AMD EPYC).", "r²SCAN+rVV10 relaxation in VASP, 6 runs (99 to 101 atoms): 129 to 277 s each on 16 vCPUs (AMD EPYC, Intel Xeon).", "r²SCAN response to a field in VASP, 4 runs (99 to 101 atoms): 257 to 974 s each on 16 vCPUs (Intel Xeon).", "r²SCAN+rVV10 force constants in VASP, 4 runs (99 to 101 atoms): 289 to 742 s each on 16 vCPUs (AMD EPYC, Intel Xeon).", "r²SCAN+rVV10 elastic constants in VASP, 6 runs (99 to 101 atoms): 430 to 745 s each on 16 vCPUs (AMD EPYC, Intel Xeon).", "HSE06 levels in VASP, 4 runs (99 to 101 atoms): 62 to 134 s each on 16 vCPUs (AMD EPYC, Intel Xeon).", "r²SCAN optical spectrum in VASP, 4 runs (99 to 101 atoms): 140 to 426 s each on 16 vCPUs (AMD EPYC, Intel Xeon)."]}